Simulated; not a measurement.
{"formula": "Ti2Pd2AlSb", "space_group": "I-42d", "property": "doping limits", "method": {"name": "r²SCAN supercells of the charged native defects, at one k-point, corrected for their size, and set against HSE06's band edges", "program": "VASP 6.6.1, with our DFT code for the band edges and the permittivity, and pydefect 0.10.1 for the correction", "known_error": "Where two crystals' limits differed by 0.75 eV or more, the one with the lower value had reached the higher measured carrier density in 26 of 26 p-type pairs, mostly against three oxides, and 36 of 47 n-type ones, and in wide gaps the limits can be too hopeful by 0.7 eV or more."}, "notes": ["A limit is the Fermi level at which the first of these native defects costs nothing, and says nothing of whether a dopant dissolves or is shallow.", "The remaining notes are on the crystal's structure and ground state.", "In an intermetallic compound, boride, carbide or silicide of a transition metal, the gap in r²SCAN can be too wide as well as too narrow."], "values": {"host_band_gap_eV": 0.86, "p_type_limit_above_valence_band_eV": 0.77, "n_type_limit_below_conduction_band_eV": -0.3, "growth_for_these_limits": "the only one that competing phases leave"}, "structure": {"cell": {"a": 6.075, "c": 12.145}, "sites": [["Ti", "8c", 0, 0, 0.2448], ["Pd", "8d", 0.2383, 0.25, 0.125], ["Al", "4a", 0, 0, 0], ["Sb", "4b", 0, 0, 0.5]], "relaxed_in": "r²SCAN", "starting_structure": "a calculated one from the Open Quantum Materials Database"}, "ground_state": {"method": "r²SCAN", "program": "our DFT code", "energy_above_hull_meV_per_atom": 59, "magnetic_order": "none"}, "notes_on_the_results": {"notes": ["The limits are from vacancies of Ti, Pd, Al and Sb; interstitial Ti, Pd, Al and Sb; the antisites Ti on Pd, Ti on Al, Ti on Sb, Pd on Ti, Pd on Al, Pd on Sb, Al on Ti, Al on Pd, Al on Sb, Sb on Ti, Sb on Pd and Sb on Al. Net charges are in brackets, with any spin. The elements' usual charges are no guide here, so each is taken with its electrons paired at growing charges of both signs, up to one that is too great for it, and beyond 4 only as far as its ions' full charges lead. Unpaired electrons are tried where one of those states has a level for them. A listed state needn't be the defect's stable one anywhere in the gap, and at a high charge may include carriers that the host traps beside it. A defect that rebuilds its bonds in a way that wasn't calculated may cost less, which would make a limit too hopeful. The supercell has 60 atoms, and its images lie 11.4 Å apart. There, at one mean-value k-point, away from Γ, VASP relaxed 286 defect structures with PBEsol, and then, with r²SCAN, each defect's best at each charge that it held. A relaxation stops, often at its first step in the second functional, once it is predicted to gain under 4 meV more in the first or 8 meV in the second, and that gain is counted. One that runs out of steps may have up to 50 meV left. The size correction (after Kumagai and Oba) uses a static permittivity of 27 to 28 by axis.", "Aligned by the mean electrostatic potential, HSE06's valence-band top lies 0.18 eV below r²SCAN's, and its conduction-band bottom level with r²SCAN's, whose gap is 0.68 eV with the supercell's settings. These values leave out spin–orbit coupling, which narrows the ground state's gap by 0.03 eV. The chemical potentials are bounded by the crystal's competing phases, calculated in our DFT code with r²SCAN at 0 K. Any lower form of its own formula is ignored. These energies put the crystal 59 meV per atom above its competing phases of other formulas, so it is taken as level with them, which narrows the chemical potentials' range or fixes them. No growth is in equilibrium with so unstable a crystal. Its own atoms' chemical potentials are on average 0.06 eV higher than those that are used, and one element's may be many times that, which could shift a limit either way.", "p-type limit: 0.77 eV, counted from the valence-band top into the gap. With the Fermi level there, Sb on Al (2+) costs nothing. This is with chemical potentials, counted from the elements at 0 K, of −0.52 eV for Ti, −0.72 eV for Pd, −1.13 eV for Al and −0.69 eV for Sb, in equilibrium with solid PdAl from the Materials Project, solid Pd₂TiAl from the Materials Project, solid Ti₁₀PdSb₅ (structure by analogy) and solid Ti₃Pd₄Sb₄ from OQMD. The limit depends on how stable solid Ti₁₀PdSb₅ and solid Ti₃Pd₄Sb₄ really are, for which only a predicted structure was used.", "In that growth, with the Fermi level at the valence-band top, the formation energies, in the order in which the donors would pin it, are −1.53 eV for Sb on Al (2+), −0.25 eV for interstitial Ti (2+, spin 1), −0.18 eV for interstitial Ti (3+, spin 1/2), 0.08 eV for interstitial Ti (4+), 0.05 eV for interstitial Ti (+, spin 3/2), 0.13 eV for interstitial Pd (2+, spin 1), 0.41 eV for interstitial Pd (3+, spin 1/2), 0.69 eV for interstitial Pd (4+), 0.52 eV for interstitial Al (3+), 0.20 eV for interstitial Pd (+, spin 1/2), 1.21 eV for Pd on Al (3+), 2.15 eV for Pd on Ti (4+), 1.69 eV for the Al vacancy (3+), 1.14 eV for interstitial Al (2+, spin 1/2), 2.29 eV for Sb on Ti (4+, spin 1/2), 2.33 eV for Sb on Pd (4+, spin 1/2), 1.23 eV for Pd on Al (2+, spin 1/2), 1.85 eV for Al on Ti (3+, spin 1), 1.29 eV for Ti on Al (2+, spin 1/2), 2.00 eV for Pd on Ti (3+, spin 1/2), 2.04 eV for Sb on Ti (3+), 2.10 eV for Sb on Pd (3+), 2.16 eV for Al on Pd (3+), 3.06 eV for the Ti vacancy (4+), 3.87 eV for Ti on Sb (5+), 2.33 eV for interstitial Sb (3+), 3.41 eV for Ti on Sb (4+, spin 1/2), 2.56 eV for the Ti vacancy (3+, spin 1/2), 3.50 eV for Ti on Pd (4+), 1.82 eV for Al on Ti (2+, spin 3/2), 1.83 eV for Sb on Ti (2+, spin 1/2), 1.94 eV for the Al vacancy (2+, spin 1/2), 1.97 eV for Pd on Ti (2+, spin 1), 3.06 eV for Ti on Sb (3+, spin 1), 3.15 eV for Ti on Pd (3+, spin 1/2), 2.27 eV for Al on Pd (2+, spin 1/2), 2.27 eV for the Pd vacancy (2+), 1.19 eV for Ti on Al (+), 2.43 eV for Sb on Pd (2+, spin 1/2), 2.50 eV for the Ti vacancy (2+, spin 1), 1.37 eV for Pd on Al (+, spin 1), 2.75 eV for interstitial Sb (2+, spin 1/2), 2.81 eV for Ti on Sb (2+, spin 3/2), 2.81 eV for Ti on Pd (2+, spin 1), 1.60 eV for Al on Ti (+, spin 1), 1.77 eV for Sb on Ti (+), 1.86 eV for interstitial Al (+), 1.91 eV for the Pd vacancy (+, spin 1/2), 2.21 eV for Pd on Ti (+, spin 3/2), 2.25 eV for the Al vacancy (+, spin 1), 2.46 eV for Pd on Sb (+), 2.67 eV for the Ti vacancy (+, spin 1/2), 2.70 eV for Al on Pd (+, spin 1), 2.84 eV for Ti on Sb (+, spin 1), 2.91 eV for Sb on Pd (+), 2.99 eV for the Sb vacancy (+), 3.09 eV for Ti on Pd (+, spin 3/2) and 3.32 eV for interstitial Sb (+). Where a defect costs more at a greater charge, by these energies it never takes that charge with the Fermi level in the gap. Sb on Al (2+) has 4 Pd at 2.65 Å and 6 Ti at 3.03 to 3.10 Å, where Al had 4 Pd at 2.59 Å and 6 Ti at 2.97 to 3.04 Å.", "n-type limit: −0.30 eV, counted from the conduction-band bottom into the gap, and so inside the band. Only with the Fermi level there would Al on Sb (2−) cost nothing. This is in the same growth. The limit depends on how stable solid Ti₁₀PdSb₅ and solid Ti₃Pd₄Sb₄ really are, for which only a predicted structure was used.", "In that growth, with the Fermi level at the conduction-band bottom, the formation energies, in the order in which the acceptors would pin it, are 0.60 eV for Al on Sb (2−), 1.17 eV for Pd on Al (3−), 1.74 eV for the Ti vacancy (4−), 2.11 eV for Pd on Ti (4−), 2.31 eV for Pd on Sb (4−, spin 1/2), 1.20 eV for Pd on Al (2−, spin 1/2), 1.84 eV for the Ti vacancy (3−, spin 1/2), 2.55 eV for the Pd vacancy (4−), 2.02 eV for Pd on Ti (3−, spin 1/2), 2.11 eV for Pd on Sb (3−, spin 1), 2.20 eV for the Pd vacancy (3−, spin 1/2), 3.16 eV for Ti on Pd (4−, spin 1), 2.44 eV for Ti on Sb (3−, spin 1), 1.78 eV for interstitial Ti (2−), 2.67 eV for Ti on Pd (3−, spin 3/2), 2.77 eV for the Al vacancy (3−), 3.89 eV for the Sb vacancy (4−, spin 1/2), 2.01 eV for the Pd vacancy (2−, spin 1), 2.06 eV for Pd on Ti (2−, spin 1), 2.08 eV for Pd on Sb (2−, spin 3/2), 2.11 eV for the Ti vacancy (2−), 1.13 eV for Al on Ti (−), 3.50 eV for the Sb vacancy (3−, spin 1), 2.34 eV for Ti on Sb (2−, spin 1/2), 2.63 eV for Ti on Pd (2−, spin 2), 2.64 eV for the Al vacancy (2−, spin 1/2), 1.35 eV for Pd on Al (−, spin 1), 4.21 eV for Al on Pd (3−), 4.38 eV for Sb on Pd (3−), 1.57 eV for Ti on Al (−, spin 1), 3.25 eV for the Sb vacancy (2−, spin 3/2), 1.97 eV for Sb on Ti (−), 2.02 eV for the Pd vacancy (−, spin 1/2), 2.27 eV for Pd on Ti (−, spin 3/2), 2.34 eV for Pd on Sb (−, spin 1), 2.37 eV for the Ti vacancy (−, spin 1/2), 2.38 eV for Ti on Sb (−), 2.61 eV for the Al vacancy (−, spin 1), 2.71 eV for Ti on Pd (−, spin 5/2), 3.31 eV for the Sb vacancy (−, spin 1), 3.73 eV for Al on Pd (−), 3.77 eV for Sb on Pd (−, spin 1) and 4.32 eV for interstitial Sb (−). Where a defect costs more at a greater charge, by these energies it never takes that charge with the Fermi level in the gap. Al on Sb (2−) has 4 Pd at 2.62 Å and 6 Ti at 2.98 to 3.04 Å, where Sb had 4 Pd at 2.67 Å and 6 Ti at 3.04 to 3.10 Å.", "The Pd vacancy (4+), the Pd vacancy (3+), the Sb vacancy (3+), the Sb vacancy (2+), Ti on Al (3+), Ti on Sb (7+), Ti on Sb (6+), Pd on Sb (3+), Pd on Sb (2+), Al on Ti (4+), Al on Sb (2+), Al on Sb (+), Sb on Al (4+) and Sb on Al (3+) are left out, since each doesn't hold that charge here, and takes electrons from the valence band or from distant atoms. Interstitial Ti (4−), interstitial Ti (−), interstitial Ti (3−), interstitial Pd (2−), interstitial Pd (−), interstitial Al (−), interstitial Sb (3−), interstitial Sb (2−), Ti on Pd (5−), Ti on Al (3−), Ti on Al (2−), Al on Ti (3−), Al on Ti (2−), Al on Pd (2−), Al on Sb (4−), Al on Sb (3−), Sb on Ti (3−), Sb on Ti (2−), Sb on Pd (5−), Sb on Pd (2−), Sb on Pd (4−), Sb on Al (2−) and Sb on Al (−) are left out, since each doesn't hold that charge here, and gives electrons to the conduction band or to distant atoms. Whether a defect holds a charge was tested only in PBEsol or r²SCAN, so a state that is left out might be held with the Fermi level between r²SCAN's band edge and HSE06's. A hole or an electron in a wide orbital that is made of a band's own states is taken to move with that band's edge from r²SCAN to HSE06. The formation energies above include that change, which is 0.18 eV for the Ti vacancy (2+, spin 1), 0.73 eV for the Ti vacancy (4+), 0.36 eV for the Ti vacancy (3+, spin 1/2), 0.18 eV for the Ti vacancy (+, spin 1/2), 0.36 eV for the Pd vacancy (2+), 0.36 eV for interstitial Ti (4+), 0.18 eV for interstitial Ti (3+, spin 1/2), 0.18 eV for interstitial Pd (2+, spin 1), 0.73 eV for interstitial Pd (4+), 0.55 eV for interstitial Pd (3+, spin 1/2), 0.01 eV for interstitial Al (+), 0.01 eV for interstitial Sb (+), 0.36 eV for Ti on Pd (4+), 0.18 eV for Ti on Pd (3+, spin 1/2), 0.18 eV for Ti on Al (2+, spin 1/2), 0.36 eV for Ti on Sb (+, spin 1), 0.73 eV for Ti on Sb (3+, spin 1), 1.09 eV for Ti on Sb (5+), 0.55 eV for Ti on Sb (2+, spin 3/2), 0.91 eV for Ti on Sb (4+, spin 1/2), 0.36 eV for Pd on Ti (4+), 0.18 eV for Pd on Ti (3+, spin 1/2), 0.18 eV for Al on Ti (+, spin 1), 0.55 eV for Al on Ti (3+, spin 1), 0.55 eV for Al on Ti (2+, spin 3/2), 0.36 eV for Sb on Ti (3+), 0.18 eV for Sb on Ti (2+, spin 1/2), 0.55 eV for Sb on Ti (4+, spin 1/2), 0.18 eV for Sb on Pd (4+, spin 1/2), 0.01 eV for the Pd vacancy (2−, spin 1), 0.01 eV for the Pd vacancy (4−), 0.01 eV for the Pd vacancy (3−, spin 1/2), 0.02 eV for interstitial Ti (2−), 0.01 eV for interstitial Sb (−), 0.01 eV for Pd on Ti (4−), 0.01 eV for Al on Pd (−), 0.01 eV for Al on Pd (3−), 0.01 eV for Sb on Pd (−, spin 1) and 0.01 eV for Sb on Pd (3−)."]}, "run_times": {"this_property": ["Our DFT code, r²SCAN single point (12 atoms, 75 k-points): 6 s on 4 vCPUs (AMD EPYC).", "Our DFT code, HSE06 single point with band energies (12 atoms, 75 k-points, bands at 2 k-points): 3.9 min on 16 vCPUs (Intel Xeon).", "Our DFT code, r²SCAN single point with band energies (12 atoms, 75 k-points, bands at 4 k-points): 15 s on 4 vCPUs (Intel Xeon).", "Our DFT code, r²SCAN DFPT Γ-point phonons, permittivity and Born charges with their ground state (12 atoms, 200 k-points, further k-points of its own for the field's response): 2.5 min on 16 vCPUs (Intel Xeon).", "pydefect, finite-size charge corrections, 446 runs: 1 to 4 s each on 4 vCPUs, summing to 14 min.", "Its runs, timed or not, include those on the perfect crystal, and any on an element, but not those behind its hull of competing phases."]}}